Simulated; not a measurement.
{"formula": "CsAlP2Se2S5", "space_group": "C2", "property": "effective masses", "method": {"name": "r²SCAN+rVV10 without spin–orbit coupling or phonons, as the bare bands' conductivity masses, averaged over each edge's carriers at 300 K", "program": "The DFT code and BoltzTraP2 26.3.1", "known_error": "In our tests against HSE06 with spin–orbit coupling, r²SCAN's mean masses were 8% off for the electrons of 12 semiconductors and 13% off for the holes of nine, which were mostly too light."}, "notes": ["A carrier's mass is the harmonic mean over directions.", "The distance to the next band is the least at one k-point, among the states within 0.1 eV of the edge.", "Coordinates of k are in the reciprocal axes of the conventional cell.", "The remaining notes are on the crystal's structure and ground state.", "The gap in r²SCAN+rVV10 is typically 20 to 30% too narrow, by our tests."], "values": {"electron_mass_mₑ": 0.86, "electron_masses_by_direction_mₑ": {"at 6° from [101]": 0.33, "at 20° from [10−1]": 3.7, "along b": 4.3}, "electron_density_of_states_mass_mₑ": 2.6, "effective_density_of_conduction_states_at_300_K_per_cm3": 1e+20, "conduction_bottom_at": "Γ", "distance_to_the_next_conduction_band_eV": 0.42, "hole_mass_mₑ": 0.98, "hole_masses_by_direction_mₑ": {"at 2° from [101]": 0.57, "along b": 0.85, "at 17° from [10−1]": 6.9}, "hole_density_of_states_mass_mₑ": 2.0, "effective_density_of_valence_states_at_300_K_per_cm3": 7e+19, "valence_top_at": "near k = (0.17, 0, −0.18)", "distance_to_the_next_valence_band_eV": 0.13}, "structure": {"cell": {"a": 8.75, "b": 9.729, "c": 6.773, "beta": 97.39}, "sites": [["Cs", "2a", 0, 0, 0], ["Al", "2b", 0, 0.6048, 0.5], ["P", "4c", 0.1987, 0.2593, 0.5745], ["Se", "4c", 0.1578, 0.6299, 0.2125], ["S", "2b", 0, 0.1306, 0.5], ["S", "4c", 0.1414, 0.4329, 0.7106], ["S", "4c", 0.1824, 0.7742, 0.6618]], "relaxed_in": "r²SCAN+rVV10", "starting_structure": "a calculated one from the Open Quantum Materials Database"}, "ground_state": {"method": "r²SCAN+rVV10", "program": "dft", "energy_above_hull_meV_per_atom": 6, "magnetic_order": "none"}, "run_times": {"this_property": ["r²SCAN+rVV10 single point with band energies, 6 runs (11 atoms, 36 k-points): from 9 s (bands at 56 k-points) to 35 s (bands at 320 k-points) on 16 vCPUs (Intel Xeon), summing to 2.3 min.", "r²SCAN+rVV10 single point with band energies (11 atoms, 36 k-points, bands at 1 k-point): 17 s on 4 vCPUs (Intel Xeon).", "BoltzTraP2, band interpolation and Boltzmann transport (11 atoms, 4 bands, 763 irreducible k-points): 23 s on 4 vCPUs (AMD EPYC).", "Together these used 40 vCPU-minutes."]}}